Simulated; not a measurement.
{"formula": "CsTl2InCl6", "space_group": "R-3", "property": "Bader charges", "method": {"name": "r²SCAN+rVV10, with Bader's analysis of the density", "program": "our DFT code", "known_error": "In our tests on over 100 crystals, our DFT code's and VASP's mean charges of an element differed by 0.01 e in the median, and by about 0.3 e at most, in perchlorates, where our DFT code's match a calculation with all the electrons."}, "notes": ["A Bader charge is not an oxidation state: in a salt it's usually smaller, and in an alloy it also counts how the atoms share the space.", "Our own script averages the atoms' charges, and gives any maximum of the density on a bond between two like atoms of a non-metal or metalloid to those atoms.", "The values leave out spin–orbit coupling.", "The remaining notes are on the crystal's structure and ground state.", "Without spin–orbit coupling, the gap in r²SCAN+rVV10 of a halide of Tl or Pb is typically about 10% too narrow."], "caution": "The crystal's structure or ground state is in some doubt; see the notes after the results.", "structure": {"cell": {"a": 8.24, "c": 16.93}, "sites": [["Cs", "3a", 0, 0, 0], ["Tl", "6c", 0, 0, 0.2698], ["In", "3b", 0, 0, 0.5], ["Cl", "18f", 0.0161, 0.2562, 0.5872]], "relaxed_in": "r²SCAN+rVV10", "starting_structure": "a calculated one from the Alexandria database"}, "values": {"mean_charges_e": {"Cs": 0.87, "Tl": 0.76, "In": 1.75, "Cl": -0.69}, "mean_basin_volumes_Å3": {"Cs": 38.5, "Tl": 35.2, "In": 13.4, "Cl": 32.7}}, "ground_state": {"method": "r²SCAN+rVV10", "program": "our DFT code", "energy_above_hull_meV_per_atom": 60, "magnetic_order": "none"}, "notes_on_the_results": {"notes": ["The basins leave out 4% of the cell, where the density is under 0.001 electrons per bohr³.", "The remaining notes are on the crystal's structure and ground state.", "The crystal's relaxation moved far from the starting structure.", "The crystal's relaxation began in space group R3 with 10 atoms in the primitive cell, and ended within 0.03 Å of the higher symmetry of space group R-3."]}, "run_times": {"this_property": ["Our DFT code, r²SCAN+rVV10 single point with Bader charges (10 atoms, 5×5×5 k-mesh): 53 s on 4 vCPUs (Intel Xeon)."]}}